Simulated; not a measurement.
{"formula": "Fe3ZnC", "space_group": "R-3m", "property": "phonon-limited electrical resistivity", "method": {"name": "An attempt at harmonic phonons and their coupling to each spin's electrons by linear response in PBEsol, without spin–orbit coupling, and then at the Boltzmann equation with the spins held as they came out, whose result our own script scales to the converged plasma energies", "program": "dft"}, "notes": ["Magnons and disorder of the spins are left out. They add to the resistivity and mix the two spins' currents, the more so the nearer the ordering temperature is, which isn't calculated here.", "These numbers are for spins that are held in order, which can itself make directions differ. If the real crystal orders only below 300 K, or not at all, then at 300 K its current isn't polarised, and any disordered moments may scatter more than the phonons do.", "It's in PBEsol since we don't run r²SCAN's linear response on magnets.", "The remaining notes are on the crystal's structure and ground state.", "r²SCAN puts the magnetic metals Cr, Fe and Co too low in energy beside many of their compounds, so one that has been made can seem unstable, most of all where that element is among its competing phases.", "r²SCAN can give a metal moments that are too large, or that the real one lacks, and can choose the wrong order."], "caution": "Some of these results are doubtful; see the notes after them.", "structure": {"cell": {"a": 5.298, "c": 6.99}, "sites": [["Fe", "9d", 0.5, 0, 0.5], ["Zn", "3b", 0, 0, 0.5], ["C", "3a", 0, 0, 0]], "relaxed_in": "r²SCAN", "starting_structure": "a calculated one from the Materials Project"}, "values": {"resistivity_300K_microohm_cm": null}, "ground_state": {"method": "r²SCAN", "program": "dft", "energy_above_hull_meV_per_atom": 97, "magnetic_order": "antiferromagnetic"}, "notes_on_the_results": {"notes": ["No value is given. PBEsol loses or turns 51% of its moments, so the response would be of another state than the ground state's. Either state may be the real one.", "The run's numbers follow all the same. They may be far off.", "The DFT code relaxed the crystal again in PBEsol, starting from the ground state's magnetic order, where its volume is 9.2% smaller and its cell's proportions change by 5%. The moments within its atoms' spheres are 51% below the ground state's. Linear response gave its harmonic phonons and their coupling to each spin's electrons, on a mesh that stands for a supercell 13 Å wide.", "With the spins held as they came out, the Boltzmann equation gives a perfect crystal 68.7 μΩ cm from phonons at 300 K, as the inverse of its mean conductivity. It is 67.9 in the plane of a and b, and 70.3 along c. The mean free path, weighted by the current, is 2.44 nm. That is so short that a real crystal's resistivity would begin to saturate.", "Carriers, in PBEsol: those of each spin have a plasma energy of 1.68 eV and 0.54 states per eV per atom, with λ = 0.45 and λ_tr = 0.42. λ_tr counts each collision by how much it turns the current.", "The two spins conduct alike along every direction, so the current isn't polarised.", "By Drude's formula, the resistivity is scaled from the plasma energies on the Fermi surface's mesh to the converged ones. On half as many points along each axis of that mesh, it differs by up to 4%. For a spin that carries much of the current, the density of states on the mesh for the Fermi surface is 7% above the converged one, so λ is probably about as much too high. The phonons' own mesh wasn't refined. At q = (0, 0, 0.75) and q = (0, 0.5, 0.25) in the reciprocal axes of the cell that is given, where a distortion would double the magnetic cell, the phonons are merely interpolated, so an instability there could be missed.", "The remaining notes are on the crystal's structure and ground state.", "The crystal's relaxation began in space group Pm-3m with 5 atoms in the primitive cell, and didn't keep that symmetry."], "on_the_method": {"known_error": "It leaves out magnons and disorder of the spins, and in our tests it gave 0.24 to 0.79 times the measured resistivities of seven magnets that are ordered at 300 K, and Fe's current a polarisation of 21%, against 77% measured in a film (arXiv:2412.20531). Those runs had passed the checks that this one failed."}}, "run_times": {"this_property": ["PBEsol single point, 2 runs (10 atoms, spin-polarised): 6 s (108 k-points) and 15 s (1,024 k-points) on 4 vCPUs (AMD EPYC).", "PBEsol relaxation, 2 runs (10 atoms, 7×7×7 k-mesh, spin-polarised): 5 s (2 steps) and 9 s (7 steps) on 16 vCPUs (AMD EPYC).", "PBEsol DFPT electron–phonon coupling with its ground state and Boltzmann resistivity (10 atoms, 432 k-points, 16-point q-mesh, 8,192-point fine k- and q-mesh, spin-polarised): 66 min on 60 vCPUs (Intel Xeon).", "Together these used 66 vCPU-hours."]}}